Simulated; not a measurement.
{"formula": "MgRuCuGa", "space_group": "Pmmm", "property": "orbital make-up of the electronic states", "method": {"name": "r²SCAN, with Löwdin's projections of the states", "program": "our DFT code", "known_error": "In our tests on 61 crystals, our DFT code and VASP agreed within 0.05 eV on a centre and 1 point on a share nine times in ten, but another choice of orbitals often changes a share by 10 to 60% of itself, and typically moves a centre by 0.1 eV, or by 0.3 for an early metal's d and 0.7 for a metal's p."}, "notes": ["Our DFT code projects the states on free atoms' orbitals, made orthogonal by Löwdin's method, and our own script averages over energy, so counts and shares are approximate.", "A shell's centre is the mean energy of the middle 80% of its filled states, over all its element's atoms, and its marks are the means around their 10% and 90% points. Its count includes its share of the bonds, so a formally empty shell has one too.", "Energies are from the Fermi level, and states are counted down to −12 eV, or −17 for Ga 4s and Ga 4p. A shell may have gaps between its marks, so its centre is a mean and needn't be a level. Weight in a distant band can pull a mark far out, and the centre too.", "Densities of states are of both spins, and are converged to about 5%, except beside narrow peaks and in dips. Those at the Fermi level are averaged over about 0.1 eV, so beside a steep edge they take in its tail.", "The rest of the states lies in shells that aren't named, such as most elements' outer s, or in no orbital, as between the atoms. Most metals' empty p shells aren't projected on, so their neighbours' counts and shares take in part of that weight."], "values": {"filled_shells": {"Ru 4d": {"electrons_per_atom": 7.8, "centre_eV": -2.29, "lower_mark_eV": -4.5, "upper_mark_eV": -0.9}, "Cu 3d": {"electrons_per_atom": 9.8, "centre_eV": -3.65, "lower_mark_eV": -4.5, "upper_mark_eV": -2.6}, "Ga 4s": {"electrons_per_atom": 1.2, "centre_eV": -7.51, "lower_mark_eV": -9.5, "upper_mark_eV": -3.6}, "Ga 4p": {"electrons_per_atom": 2.6, "centre_eV": -3.9, "lower_mark_eV": -6.9, "upper_mark_eV": -1.2}}, "states_at_the_fermi_level_per_eV_per_atom": 0.33, "mean_states_per_eV_per_atom_in_ranges_from_the_fermi_level": {"−1.5 to 0 eV": 0.49, "−0.3 to 0 eV": 0.28, "0 to 0.3 eV": 0.38, "0 to 1.5 eV": 0.4}, "shares_at_the_fermi_level_percent": {"Ru 4d": 47, "Ga 4p": 25, "Cu 3d": 8, "Ga 4s": 1, "the rest": 19}, "states_at_the_fermi_level_per_eV_per_atom_of_its_element": {"Ru 4d": 0.63, "Cu 3d": 0.1, "Ga 4s": 0.017, "Ga 4p": 0.32}}, "structure": {"cell": {"a": 3.21, "b": 4.085, "c": 4.209}, "sites": [["Mg", "1a", 0, 0, 0], ["Ru", "1d", 0.5, 0, 0.5], ["Cu", "1f", 0.5, 0.5, 0], ["Ga", "1g", 0, 0.5, 0.5]], "relaxed_in": "r²SCAN", "starting_structure": "a calculated one from the Alexandria database"}, "ground_state": {"method": "r²SCAN", "program": "our DFT code", "energy_above_hull_meV_per_atom": 37, "magnetic_order": "none"}, "notes_on_the_results": {"notes": ["Within 1.5 eV of the Fermi level the density of states, per eV and atom and averaged over about 0.1 eV, is highest (0.83) at −1.15 eV. Within 1.5 eV of the Fermi level it is lowest (0.24) at −0.35 eV."]}, "run_times": {"this_property": ["Our DFT code, r²SCAN single point with density of states (4 atoms, 891 k-points, 5,120-point k-mesh for the density of states): 36 s on 4 vCPUs (AMD EPYC)."]}}